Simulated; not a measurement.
{"formula": "K2TlPaS4", "space_group": "P2/m", "property": "band gap", "method": {"name": "HSE06, without phonons or spin–orbit coupling, but for the values that name the coupling", "program": "dft", "known_error": "In our three tests on gaps that end in an empty f level, HSE06 without spin–orbit coupling lay 0 to 1.1 eV above the measured optical gap."}, "notes": ["The change that spin–orbit coupling makes to the gap is from HSE06 made self-consistent with it.", "Coordinates of k are in the reciprocal axes of the conventional cell.", "The remaining notes are on the crystal's structure and ground state.", "Few compounds of Pa have been made, so a missing competing phase is likelier than usual."], "values": {"band_gap_eV": 1.96, "gap_type": "indirect", "valence_top_at": "zone-boundary point k = (0, 0, 0.5)", "conduction_bottom_at": "zone-boundary point k = (0.5, 0.5, −0.5)", "least_direct_gap_eV": 2.26, "least_direct_gap_at": "zone-boundary point k = (0.5, 0.5, 0)", "band_gap_with_spin_orbit_eV": 1.74, "least_direct_gap_with_spin_orbit_eV": 2.02}, "structure": {"cell": {"a": 7.455, "b": 4.163, "c": 7.683, "beta": 108.55}, "sites": [["K", "1a", 0, 0, 0], ["K", "1f", 0, 0.5, 0.5], ["Tl", "1e", 0.5, 0.5, 0], ["Pa", "1g", 0.5, 0, 0.5], ["S", "2m", 0.2926, 0, 0.7072], ["S", "2n", 0.296, 0.5, 0.2968]], "relaxed_in": "r²SCAN+rVV10", "starting_structure": "a calculated one from the Alexandria database"}, "ground_state": {"method": "r²SCAN+rVV10", "program": "dft", "energy_above_hull_meV_per_atom": 18, "band_gap_eV": 1.15, "band_gap_with_spin_orbit_eV": 0.9, "magnetic_order": "none"}, "run_times": {"this_property": ["HSE06 single point with band energies (8 atoms, 72 k-points, bands at 6 k-points): 2.4 min on 16 vCPUs (Intel Xeon).", "HSE06 single point (8 atoms, 16 k-points): 19 s on 16 vCPUs (Intel Xeon).", "HSE06+SOC single point (8 atoms, 16 k-points): 78 s on 16 vCPUs (Intel Xeon).", "Together these used 64 vCPU-minutes."]}}